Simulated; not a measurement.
{"material": "amorphous Fe₇₉B₁₄Si₇", "nominal_atomic_percent": {"B": 14.0, "Fe": 79.0, "Si": 7.0}, "how_its_cells_were_made": "The learned potential PET-OMat-S 1.0 cooled 4 melts of about 100 atoms (starting temperature 2400 to 2600 K) at 67 to 71 K/ps, with its pressure corrected to DFT's, to 45% of their starting temperature, and then to 300 K in a few ps. VASP, in r²SCAN at one k-point, with collinear spin from a ferromagnetic start, then relaxed each glass's atoms and volume at 0 K. So fast a quench leaves more disorder than a real glass has, and the composition may really crystallise or unmix.", "cell": "Number 2 of 4. One cell's values scatter about the glass's.", "atoms_in_the_cell": {"B": 14, "Fe": 79, "Si": 7}, "structure": {"method": "A learned potential's quench, relaxed in r²SCAN by VASP.", "cubic_cell_side_angstrom": 10.317, "positions_angstrom": {"B": [[7.5, 8.41, 1.74], [8.04, 6.91, 7.32], [5.44, 0.97, 9.41], [9.2, 6.47, 3.71], [2.56, 6.37, 7.75], [8.78, 9.39, 5.67], [4.93, 0.26, 6.56], [9.1, 0.56, 0.48], [3.82, 1.82, 1.76], [6.65, 4.45, 3.6], [6.52, 4.04, 7.37], [2.05, 1.45, 9.63], [1.59, 3.16, 9.96], [9.53, 10.3, 9.13]], "Fe": [[7.85, 8.38, 3.81], [4.41, 6.78, 8.7], [1.02, 0.61, 3.7], [8.22, 2.74, 0.65], [5.23, 0.64, 2.91], [7.46, 0.27, 1.9], [5.94, 3.12, 9.33], [7.56, 0.99, 9.45], [6.24, 1.98, 7.22], [8.88, 8.82, 7.78], [8.75, 0.84, 7.19], [4.36, 4.36, 7.92], [0.01, 8.43, 9.79], [4.07, 8.05, 0.81], [7.22, 6.35, 2.68], [2.88, 0.64, 6.05], [3.66, 2.78, 10.09], [5.87, 9.62, 0.34], [2.26, 7.78, 9.45], [6.47, 6.96, 0.52], [7.24, 2.32, 3.29], [0.5, 9.09, 6.27], [9.57, 9.42, 1.94], [4.84, 9.46, 4.77], [8.71, 5.05, 7.11], [8.78, 6.74, 9.28], [9.51, 2.32, 4.59], [4.2, 9.4, 8.64], [1.39, 10.25, 8.28], [8.79, 4.34, 2.95], [1.88, 2.61, 7.9], [6.88, 5.29, 9.07], [2.39, 9.08, 4.65], [5.14, 1.75, 5.09], [5.52, 7.04, 4.58], [9.96, 3.05, 6.9], [0.54, 6.16, 0.22], [6.55, 4.3, 1.45], [3.74, 6.21, 6.0], [6.09, 6.02, 6.88], [8.1, 8.98, 10.21], [1.63, 4.75, 6.8], [9.22, 7.15, 1.66], [2.74, 4.72, 4.2], [3.06, 1.91, 3.73], [7.64, 3.35, 5.58], [0.26, 3.91, 1.06], [4.94, 3.28, 2.92], [0.94, 10.3, 0.48], [9.72, 1.69, 2.14], [3.98, 1.47, 8.05], [6.59, 7.82, 8.58], [3.09, 9.85, 2.44], [5.4, 4.28, 5.28], [1.44, 6.75, 5.46], [9.33, 7.29, 5.71], [10.27, 4.36, 8.95], [1.44, 2.85, 5.3], [10.21, 1.91, 9.57], [7.07, 0.41, 5.28], [3.13, 7.21, 3.42], [4.67, 5.06, 0.17], [0.25, 8.18, 3.78], [5.59, 8.41, 2.58], [5.78, 1.88, 0.99], [7.13, 8.25, 6.09], [3.59, 0.33, 0.23], [1.8, 1.88, 1.42], [2.64, 8.34, 7.04], [10.15, 4.86, 4.98], [1.46, 8.2, 1.62], [6.39, 10.02, 7.88], [2.35, 5.03, 9.35], [0.85, 5.86, 2.86], [7.65, 5.8, 4.97], [4.84, 5.76, 2.53], [2.83, 3.96, 1.79], [0.43, 6.74, 7.83], [8.14, 3.07, 8.36]], "Si": [[8.56, 5.13, 0.57], [2.72, 6.22, 1.14], [8.97, 0.2, 3.88], [0.88, 3.33, 3.18], [0.57, 1.02, 6.21], [4.97, 8.17, 6.78], [3.49, 3.14, 6.09]]}}, "density": {"method": "The volume that VASP's r²SCAN gave after the learned potential's quench.", "known_error": "Against 31 measured amorphous metals it was 3% high on average, and its root-mean-square error in a change was 9%.", "g_per_cm3": 7.2}}